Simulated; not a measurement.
{"formula": "CuRuO(AsO4)", "space_group": "P-1", "property": "Mössbauer parameters", "of": {"nucleus": "99Ru"}, "method": {"name": "r²SCAN", "program": "dft", "known_error": "In our tests its isomer shifts missed 11 measured ones by 0.06 mm/s on average, of a range of 1.9."}, "notes": ["The parameters are for atoms at rest. Velocities are for the γ ray of 89.4 keV. The coupling is eQVzz, for the excited level's tabulated quadrupole moment Q of +231 mb (Stone, IAEA, INDC(NDS)-0833, 2021). A site's number counts its element's sites in the structure's order.", "The hyperfine field rests on the calculated magnetic order, leaves out its orbital and dipolar parts, which can be as large, and isn't given as a value. In our tests on two oxides, with parallel spins, it was 0.9 and 2.9 times the measured one.", "The isomer shift is against Ru metal, from the density at the nucleus by a straight line that is fitted to the measured shifts of 11 sites. Four of those are complex ions, which we calculated in salts of our own choice. We haven't compared this nucleus's calculated couplings with measured ones.", "The gradients are those of the magnetic state, whose order, uneven filling of the orbitals or slight distortion can give a site a gradient or an asymmetry that the structure's symmetry forbids.", "The gradient at Ru depends on how its open d shell is filled, which spin–orbit coupling, left out here, can change. In our tests on four salts of Fe with nearly degenerate d orbitals, the splittings were mostly 1.6 to 3 times too large.", "The remaining notes are on the crystal's structure and ground state.", "r²SCAN binds monovalent Cu in oxides too weakly against divalent Cu and the metal, by about 0.1 eV for each Cu atom in our test against measurement. So it makes Cu₂O unstable against CuO and Cu, though the real one is stable.", "r²SCAN can choose the wrong magnetic order, or give one to a crystal that really has none."], "caution": "The crystal's structure or ground state is in some doubt; see the notes after the results.", "values": {"sites": {"Ru1": {"isomer_shift_mm_per_s": -0.54, "quadrupole_coupling_mm_per_s": 0.72, "Vzz_1e21_V_per_m2": 9.27, "asymmetry": 0.3, "Vzz_axis": "at 88° to its shortest bond (to O)", "contact_hyperfine_field_T": null}, "Ru2": {"isomer_shift_mm_per_s": -0.6, "quadrupole_coupling_mm_per_s": 0.86, "Vzz_1e21_V_per_m2": 11.2, "asymmetry": 0.55, "Vzz_axis": "towards a neighbouring O", "contact_hyperfine_field_T": null}}, "mean_isomer_shift_mm_per_s": -0.57}, "structure": {"cell": {"a": 5.203, "b": 5.445, "c": 7.129, "alpha": 104.15, "beta": 101.48, "gamma": 107.72}, "sites": [["Cu", "2i", 0.3466, 0.7347, 0.2732], ["Ru", "1a", 0, 0, 0], ["Ru", "1b", 0, 0, 0.5], ["As", "2i", 0.3107, 0.6706, 0.7647], ["O", "2i", 0.0051, 0.6288, 0.8314], ["O", "2i", 0.1009, 0.9269, 0.2489], ["O", "2i", 0.3245, 0.8763, 0.6161], ["O", "2i", 0.3257, 0.3726, 0.6262], ["O", "2i", 0.414, 0.2152, 0.0254]], "relaxed_in": "r²SCAN", "starting_structure": "a calculated one from the Alexandria database"}, "ground_state": {"method": "r²SCAN", "program": "dft", "energy_above_hull_meV_per_atom": 51, "magnetic_order": "antiferromagnetic", "kind_of_order_is_decided_in_this_method": false}, "notes_on_the_results": {"notes": ["At Ru1 the calculation gives a contact hyperfine field of size 19.8 T.", "At Ru2 the calculation gives a contact hyperfine field of size 12.3 T.", "By Löwdin's projections, Ru1's d orbitals hold 6.39 electrons, and dxy + dx²−y² − (dxz + dyz)/2 − dz² is +0.11, with z along the axis of Vzz; Ru2's d orbitals hold 6.45 electrons, and dxy + dx²−y² − (dxz + dyz)/2 − dz² is +0.23, with z along the axis of Vzz. These counts move charge from anions to cations, so they compare only between sites with like neighbours, and to about 0.03 electron. A positive imbalance makes Vzz more positive, but uneven p orbitals, which aren't counted, often outweigh it.", "The remaining notes are on the crystal's structure and ground state.", "The crystal's relaxation moved far from the starting structure.", "The crystal's relaxation began in space group C2/c with 16 atoms in the primitive cell, and didn't keep that symmetry.", "The magnetic order is undecided, since the lowest states are too close to rank with confidence.", "Without a U, the gap in r²SCAN of a compound with moments on an open d shell can be several times too narrow.", "The ground state leaves out spin–orbit coupling, which is strong on Ru, and can change or remove the moments, and with them the order and any gap."]}, "run_times": {"this_property": ["r²SCAN single point with electric field gradients (32 atoms, 120 k-points, spin-polarised): 50 min on 4 vCPUs (Intel Xeon).", "r²SCAN single point (32 atoms, 120 k-points, spin-polarised): 21 min on 4 vCPUs (Intel Xeon).", "Together these used 4.7 vCPU-hours."]}}